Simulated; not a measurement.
{"formula": "Sr2Mg2Au", "space_group": "C2/c", "property": "plasma frequency and Fermi velocity", "method": {"name": "r²SCAN", "program": "The DFT code and BoltzTraP2 26.3.1", "known_error": "In our tests on 28 metals, its plasma frequencies missed the measured ones by 13% in the median and were mostly too high, most of all in the magnets Fe and FeSn, at 1.7 and 2.6 times the measured."}, "notes": ["BoltzTraP2 interpolated the bands from 12664 irreducible k-points. The sums over the Fermi surface are at 300 K, without spin–orbit coupling. The plasma frequency is Drude's, unscreened. All electrons are taken to have one mean free path λ, which isn't calculated. Correlations that make electrons heavier are left out."], "values": {"plasma_frequency_eV": 3.17, "rms_fermi_velocity_1e5_m_per_s": 4.22, "resistivity_times_mean_free_path_1e-16_ohm_m2": 22.0, "lowest_plasma_frequency_eV": 2.66, "highest_plasma_frequency_eV": 3.76, "resistivity_times_mean_free_path_along_best_axis_1e-16_ohm_m2": 17.0, "resistivity_times_mean_free_path_along_worst_axis_1e-16_ohm_m2": 28.0}, "structure": {"cell": {"a": 12.229, "b": 6.924, "c": 7.635, "beta": 107.56}, "sites": [["Sr", "8f", 0.1538, 0.0813, 0.1379], ["Mg", "8f", 0.0961, 0.3997, 0.4648], ["Au", "4e", 0, 0.7172, 0.25]], "relaxed_in": "r²SCAN", "starting_structure": "a calculated one from the Alexandria database"}, "ground_state": {"method": "r²SCAN", "program": "dft", "energy_above_hull_meV_per_atom": 74, "magnetic_order": "none"}, "notes_on_the_results": {"notes": ["The plasma frequency is 3.76 eV at 15° from c, 3.01 along b and 2.66 at 15° from the normal to the bc plane, with a root mean square of 3.17. On their own k-mesh, these sums have 0.67 states per eV and atom at the Fermi level.", "The resistivity times λ is 17.0 × 10⁻¹⁶ Ω m² at 18° from c, 24.0 along b and 28.0 at 18° from the normal to the bc plane, with a harmonic mean of 22.0."]}, "run_times": {"this_property": ["r²SCAN single point with band energies, 20 runs (10 atoms, 144 k-points): from 11 s (bands at 320 k-points) to 1.8 min (bands at 1,583 k-points) on 16 vCPUs, summing to 14 min.", "BoltzTraP2, band interpolation and Boltzmann transport, 4 runs (10 atoms, 7 bands): from 2 s (72 irreducible k-points) to 14 s (1,430 irreducible k-points) on 4 vCPUs, summing to 23 s.", "BoltzTraP2, band interpolation and Boltzmann transport, 2 runs (10 atoms, 7 bands): 40 s (4,172 irreducible k-points) and 8.2 min (12,664 irreducible k-points) on 32 vCPUs.", "Together these used 8.5 vCPU-hours."]}}